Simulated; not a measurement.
{"formula": "Li3Mn2US6", "space_group": "C2/m", "property": "altermagnetism and spin splitting", "method": {"name": "r²SCAN", "program": "our DFT code", "known_error": "Its classing of a given order agreed with a second analysis for all 137 antiferromagnets in our tests, so it is as sure as the calculated order and structure."}, "notes": ["These values belong to the calculated collinear order, which may well not be the real one, and another order would have others.", "The values leave out spin–orbit coupling.", "The remaining notes are on the crystal's structure and ground state.", "A partly filled 5f shell has several states in r²SCAN, and a calculation can end in one that is up to 0.1 eV per atom above the lowest, with another gap and another ranking of the magnetic orders.", "The moments on uranium are the spins alone, without the orbital moment, which opposes the spin and is usually as large or larger. The real moments on uranium, and their order, may be quite different, or they may vanish.", "r²SCAN puts the filled 5f levels of uranium too high and the empty ones too low, so the real gap may be much wider than r²SCAN's.", "With spin–orbit coupling a gap in r²SCAN is usually too narrow, so it needn't be nearer the real one than the gap without.", "r²SCAN can choose the wrong magnetic order, or give one to a crystal that really has none."], "caution": "The crystal's structure or ground state is in some doubt; see the notes after the results.", "structure": {"cell": {"a": 6.407, "b": 11.097, "c": 6.486, "beta": 109.18}, "sites": [["Li", "2a", 0, 0, 0], ["Li", "4g", 0, 0.3336, 0], ["Mn", "4h", 0, 0.1669, 0.5], ["U", "2d", 0, 0.5, 0.5], ["S", "4i", 0.2438, 0, 0.7417], ["S", "8j", 0.2489, 0.3317, 0.7431]], "relaxed_in": "r²SCAN", "starting_structure": "a calculated one from the Alexandria database"}, "values": {"is_altermagnet": false, "largest_spin_moment_within_a_sphere_μB": 4.32}, "ground_state": {"method": "r²SCAN", "program": "our DFT code", "energy_above_hull_meV_per_atom": 0, "magnetic_order": "antiferromagnetic", "kind_of_order_is_decided_in_this_method": false}, "repeats": [{"of": "an analysis of altermagnetism", "report": ["VASP calculated it again in r²SCAN, from its magnetic order and with no atom moved. The largest moment in an atom's sphere is 4.32 μB, where it was 4.32.", "Spin symmetry: it isn't an altermagnet, since a translation takes one spin's atoms to the other's, which makes the two spins' bands the same at every k-point. None of the orders that the ground state searched is one.", "VASP made no search of its own for magnetic orders."], "run_times": {"this_calculation": ["VASP, r²SCAN single point (24 atoms, 12 k-points, spin-polarised, light settings): 24 min on 4 vCPUs (AMD EPYC).", "VASP, r²SCAN single point (24 atoms, 48 k-points, spin-polarised): 29 min on 16 vCPUs (AMD EPYC).", "Together these used 9.4 vCPU-hours."]}}], "notes_on_the_results": {"notes": ["In the calculated order, spins are opposed in all of the Mn–Mn pairs at 3.70 Å and in half of the Mn–U pairs at 3.70 Å. The real crystal's pattern can be another.", "It isn't an altermagnet, since a translation takes one spin's atoms to the other's, which makes the two spins' bands the same at every k-point. None of the orders that were searched is one.", "The remaining notes are on the crystal's structure and ground state.", "The magnetic order is undecided, since the lowest states are too close to rank with confidence.", "The gap depends on the order: in r²SCAN and on the same k-points, another state, with a net moment of 1.0 μB per formula unit, has a gap that is 0.13 eV narrower."]}}